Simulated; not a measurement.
{"reaction": "PtBr3 → PtBr2 + Br", "what": "Loss of Br from platinum tribromide as a radical, in the gas", "about": "Each species is calculated as one uncharged molecule in vacuum, in its lowest form found, whatever its form in a real solid, liquid or vapour. Molecules are chosen to fill series, and some have never been made.", "series": ["Loss of Br from MBr3 as a radical, in the gas", "Loss of X from PtX3 as a radical, in the gas", "Loss of Br from PtBrₙ as a radical, in the gas"], "method": {"program": "Our DFT code, in Gaussian basis sets, with all electrons and scalar relativity (X2C).", "structures": "Shapes, conformers and spins were searched with the learned potential OrbMol-v2. The lowest few of each spin were then relaxed in PBE0-D3(BJ), which also gave the harmonic vibrations. That used x2c-TZVPPall on C and H, and the energies' basis on other atoms.", "energies": "Single points on those structures, each with a search for lower electronic states, in x2c-TZVPPall (quadruple zeta from K on) with added diffuse functions, and with no counterpoise correction. Open shells are unrestricted, and so is a singlet where that lowers it. Each species has the spin that is lowest in ωB97M-V, which is the main method. ωB97M(2) is a double hybrid. Its second-order term can fail badly for a partly filled d shell, above all in the first row.", "CCSD(T)": "On restricted Hartree–Fock orbitals, in x2c-TZVPPall, plus MP2's change on going to x2c-QZVPPall with added diffuse functions. Hf to Hg instead have cc-pwCVTZ-PP and cc-pwCVQZ-PP, with core potentials. The valence is correlated, with any shells just under it, and the rest is frozen. It isn't extrapolated to a complete basis. Where CCSD(T)'s reference wasn't Hartree–Fock's lowest determinant, both runs of MP2 kept that reference, by maximum overlap. ", "ωB97M-V in PySCF": "A repeat in a second code, PySCF, on the same structures, in def2-TZVPPD, which has core potentials beyond Kr and otherwise no relativity.", "thermal_terms": "An ideal gas at 1 bar, of rigid rotors with PBE0-D3(BJ)'s unscaled harmonic vibrations. The entropy of modes under about 100 cm⁻¹ is damped by Grimme's formula. Only one conformer counts, so entropies and free energies of floppy molecules are rough. All the methods share these terms, and the spin–orbit shift.", "charges_and_bond_orders": "Intrinsic charges and spin populations come from our DFT code's own form of intrinsic atomic orbitals, and bond orders are Wiberg–Mayer indices in similar orbitals.", "spin_orbit_coupling": "Its shift is that of self-consistent two-component PBE0, in a triple-zeta basis with spin–orbit core potentials on heavy atoms. A light degenerate radical has its first-order lowering instead, and a free F, Cl or Br atom has its hydride's shift plus that lowering (an atom's from our DFT code's built-in PBE atom)."}, "check_against_measurements": "This reaction counts as unchecked, as the check had too few cases like it. On 30 measured transition metals' bond enthalpies (nearly all to F, Cl or methyl, and none of them to Zr or Hf), ωB97M-V is off by a mean of 18 kJ/mol (4.8%), and passes the marks that were set beforehand.", "check_of_the_search": "Of 139 random reactions that were searched again, with 2.5 times the effort and other random starts, 0 of 263 species and 2 of 32 saddles came out over 4 kJ/mol lower. The largest fall in a barrier was 41 kJ/mol (13%). The reaction enthalpies moved by a mean of 0.1 kJ/mol (0.04%). That leaves out 1 whose repeat hadn't ended.", "doubts": ["Some of these results are doubtful; see the notes after them."], "products_less_reactants": {"enthalpy_at_298_K_kJ_per_mol": {"ωB97M-V": 134.6, "PBE0-D3(BJ)": 157.5, "r²SCAN-D4": 165.2, "ωB97M(2)": 154.8, "CCSD(T)": 146.8, "ωB97M-V in PySCF": 134.1}, "agreement": "The 6 values agree on its sign. They span 31 kJ/mol, or 23% of ωB97M-V's.", "its_parts_kJ_per_mol": {"ωB97M-V electronic energy": 158.1, "spin–orbit shift": -23.2, "PBE0-D3(BJ) zero-point energy": -1.8, "heating to 298 K": 1.5}, "PBE0-D3(BJ)_entropy_at_298_K_J_per_mol_K": 97, "ωB97M-V_Gibbs_energy_at_1_bar_kJ_per_mol": {"298 K": 106, "500 K": 85, "700 K": 64}, "D3(BJ)_dispersion's_part_of_PBE0's_value_kJ_per_mol": 8.6}, "the_broken_bond_in_PBE0-D3(BJ)": {"ligand": "Br", "distances_Å": {"Pt–Br": 2.322}, "bond_order": 0.75, "relaxed_force_constant_N_per_m": 244, "ligand's_intrinsic_charge_e": -0.26, "ligand's_Bader_charge_e": -0.21, "electronic_energy_to_part_the_unrelaxed_fragments_kJ_per_mol": 272, "their_relaxation_afterwards_kJ_per_mol": {"the rest": -91, "the ligand": 0}}, "ceilings_on_the_rate": {"method": "A rough ceiling, as no path was searched: the equilibrium constant, times the rate at which the two products would rejoin if every collision of hard spheres 5 Å across did so, and at most kT/h. A barrier to rejoining, a change of spin or the need to line up makes the real rate lower, perhaps by powers of ten. It's the forward rate alone, in the high-pressure limit, so a small molecule at a reactor's pressure can be far slower, and a surface far faster. The rates aren't checked against measurements, and an error of 10 kJ/mol changes one 8-fold at 300 °C. The methods share their entropies, whose error can be tenfold too, and isn't in the spread.", "200 °C": {"log10_of_the_rate_per_s": {"ωB97M-V": 0.0, "PBE0-D3(BJ)": -2.5, "r²SCAN-D4": -3.4, "ωB97M(2)": -2.2, "CCSD(T)": -1.4}, "spread_across_methods_in_powers_of_ten": 3.4, "in_ωB97M-V": {"set_by": "the products' parting", "ΔH_kJ_per_mol": 135, "log10_of_the_prefactor_of_exp(−ΔH/RT)_per_s": 14.9}}, "300 °C": {"log10_of_the_rate_per_s": {"ωB97M-V": 2.6, "PBE0-D3(BJ)": 0.5, "r²SCAN-D4": -0.2, "ωB97M(2)": 0.7, "CCSD(T)": 1.5}, "spread_across_methods_in_powers_of_ten": 2.8, "in_ωB97M-V": {"set_by": "the products' parting", "ΔH_kJ_per_mol": 136, "log10_of_the_prefactor_of_exp(−ΔH/RT)_per_s": 14.9}}, "400 °C": {"log10_of_the_rate_per_s": {"ωB97M-V": 4.4, "PBE0-D3(BJ)": 2.6, "r²SCAN-D4": 2.1, "ωB97M(2)": 2.9, "CCSD(T)": 3.5}, "spread_across_methods_in_powers_of_ten": 2.4, "in_ωB97M-V": {"set_by": "the products' parting", "ΔH_kJ_per_mol": 136, "log10_of_the_prefactor_of_exp(−ΔH/RT)_per_s": 15.0}}}, "species": [{"species": "PtBr3", "name": "platinum tribromide", "formula": "Br3Pt", "spin": "doublet", "⟨S²⟩_in_ωB97M-V": 0.756, "spins_tried": ["doublet", "quartet"], "starts_relaxed": {"by the learned potential": 34, "by DFT, until clearly higher": 11}, "in_PBE0-D3(BJ)": {"bonds_to_the_centre": [{"ligand": "Br", "count": 1, "distances_Å": {"Pt–Br": 2.291}, "bond_order": 0.92, "relaxed_force_constant_N_per_m": 267, "ligand's_intrinsic_charge_e": -0.11}, {"ligand": "Br", "count": 2, "distances_Å": {"Pt–Br": 2.322}, "bond_order": 0.75, "relaxed_force_constant_N_per_m": 244, "ligand's_intrinsic_charge_e": -0.26}], "angles_degrees": {"Br–Pt–Br": [107, 146]}, "centre's_charge_e": {"intrinsic": 0.62, "Bader": 0.51}, "centre's_intrinsic_spin_population": 0.44, "dipole_moment_D": 0.17, "highest_filled_level_eV": -7.67, "orbital_gap_eV": 2.3, "zero_point_energy_kJ_per_mol": 5.8, "entropy_at_298_K_J_per_mol_K": 382, "strongest_harmonic_infrared_bands_[cm⁻¹,km/mol]": [[247, 1], [288, 43]], "atoms_Å": "Pt 0.000 0.000 0.000; Br -0.512 1.192 -1.888; Br -1.870 0.064 1.374; Br 2.176 -0.769 -0.256"}}, {"species": "PtBr2", "name": "platinum dibromide", "formula": "Br2Pt", "spin": "triplet", "⟨S²⟩_in_ωB97M-V": 2.012, "spins_tried": ["singlet", "triplet"], "electronic_energies_of_other_low_spins_over_this_one_kJ_per_mol": {"broken-symmetry singlet (a mixture of spins, with ⟨S²⟩ = 1.01 in ωB97M-V)": {"ωB97M-V": 25.1, "PBE0-D3(BJ)": 23.0, "r²SCAN-D4": 21.5, "ωB97M(2)": 23.6}}, "starts_relaxed": {"by the learned potential": 18, "by DFT, until clearly higher": 6}, "in_PBE0-D3(BJ)": {"bonds_to_the_centre": [{"ligand": "Br", "count": 2, "distances_Å": {"Pt–Br": 2.276}, "bond_order": 0.97, "relaxed_force_constant_N_per_m": 277, "ligand's_intrinsic_charge_e": -0.22}], "angles_degrees": {"Br–Pt–Br": [180]}, "centre's_charge_e": {"intrinsic": 0.45, "Bader": 0.41}, "centre's_intrinsic_spin_population": 1.2, "dipole_moment_D": 0.0, "highest_filled_level_eV": -8.2, "orbital_gap_eV": 3.15, "zero_point_energy_kJ_per_mol": 4.0, "entropy_at_298_K_J_per_mol_K": 304, "strongest_harmonic_infrared_bands_[cm⁻¹,km/mol]": [[313, 54]], "atoms_Å": "Pt 0.000 0.000 0.000; Br 2.134 -0.176 0.771; Br -2.134 0.176 -0.771"}}, {"species": "Br", "name": "bromine atom", "formula": "Br", "smiles": "[Br]", "spin": "doublet", "⟨S²⟩_in_ωB97M-V": 0.752}], "notes_on_the_results": {"doubts": ["PtBr2 has a degenerate ground state, whose spin–orbit lowering (about 11 kJ/mol to first order) is treated only roughly, and may be missed in part or wholly. Every method shares that error.", "Our DFT code warned of PtBr2 in CCSD(T) (reference not lowest), so that method's value is less sure."]}, "run_times": ["search over shapes, conformers and spins, with the learned potential OrbMol-v2, 2 runs (3 to 4 atoms): 9 to 23 s each on 4 vCPUs (AMD EPYC, Intel Xeon).", "PBE0-D3(BJ) relaxations and vibrations, in our DFT code, 3 runs (1 to 4 atoms): 7 to 6,202 s each on 4 vCPUs (AMD EPYC, Intel Xeon).", "single points in four functionals, with PBE0's charges and bond orders, in our DFT code, 4 runs (1 to 4 atoms): 12 to 447 s each on 4 vCPUs (AMD EPYC, Intel Xeon).", "PBE0 single points without and with spin–orbit coupling, in our DFT code, 3 runs (2 to 4 atoms): 3 to 131 s each on 4 vCPUs (AMD EPYC).", "CCSD(T) in a triple-zeta basis, and MP2 in a quadruple-zeta one, in our DFT code (4 atoms): 983 s on 16 vCPUs (AMD EPYC).", "CCSD(T) in a triple-zeta basis, and MP2 in a quadruple-zeta one, in our DFT code, 2 runs (3 atoms): 293 to 604 s each on 8 vCPUs (AMD EPYC, Intel Xeon).", "CCSD(T) in a triple-zeta basis, and MP2 in a quadruple-zeta one, in our DFT code (1 atoms): 4 s on 4 vCPUs (AMD EPYC).", "PBE0-D3(BJ) single points of the two unrelaxed fragments, in our DFT code (3 atoms): 37 s on 4 vCPUs (AMD EPYC)."]}